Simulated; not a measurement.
{"formula": "Ti3P", "space_group": "I-4", "property": "optical response and colour of a metal", "method": {"name": "r²SCAN", "program": "dft", "known_error": "In our tests on 21 metals, its reflectance near 633 nm missed the measured one by 4 percentage points in the median, but by 19 to 28 in copper, TiN and AuAl₂, and in an earlier test by 38 in VN."}, "notes": ["The spectrum is that of independent particles, without local fields or spin–orbit coupling. The free electrons' damping isn't calculated, but taken as 0.1 eV. The transitions between bands are smeared by 0.1 eV, and their lifetimes, which would smooth peaks and dips, are left out.", "A reflectance is a flat surface's at normal incidence, and the colour is that of its mirror reflection in daylight. They and ε are means over polarisations. The film is free-standing and has that mean ε, and the sunlight is AM1.5G. The sphere is far smaller than the wavelength, and a value for a range is a mean over photon energy.", "The lowest plasmon is taken as the first energy at which ε₁ rises through zero with an ε₂ under 2, or under 5 if that zero is sharp. The strongest peak of energy loss can lie far higher. Over 8 eV ε₁ often grazes zero, so the plasmon can be many eV wide, and another zero could have counted. Its energy hasn't been tested against measurement."], "structure": {"cell": {"a": 9.967, "c": 4.946}, "sites": [["Ti", "8g", 0.0285, 0.1388, 0.2277], ["Ti", "8g", 0.0816, 0.6091, 0.0194], ["Ti", "8g", 0.1805, 0.717, 0.4998], ["P", "8g", 0.0409, 0.2079, 0.7226]], "relaxed_in": "r²SCAN", "starting_structure": "a calculated one from the Alexandria database"}, "values": {"unscreened_plasma_energy_of_free_electrons_eV": 1.43, "least_unscreened_plasma_energy_over_polarisations_eV": 1.29, "polarisation_of_plasmon_and_onset": "along c", "lowest_plasmon_eV": 19.06, "interband_onset_eV": null, "reflectance_percent": {"450 nm": 49, "550 nm": 55, "633 nm": 56, "650 nm": 57}, "permittivity_at_633_nm": {"ε1": -0.8, "ε2": 22}, "interband_ε2": {"0.5 eV": 81, "0.75 eV": 54, "1 eV": 39, "1.25 eV": 36, "1.5 eV": 30, "2 eV": 21, "3 eV": 13, "5 eV": 9.5}, "plasmonic_quality_−ε1/ε2_at_633_nm": 0.04, "colour_CIELAB": {"L*": 79, "a*": 0, "b*": 5, "C*": 5}, "sunlight_absorbed_by_an_opaque_piece_percent": 42, "daylight_through_a_10_nm_film_percent": 23, "width_of_hyperbolic_range_eV": 0.0, "absorption_of_a_small_sphere_in_water_um2_per_um3": {"400 to 700 nm": 16, "700 to 1350 nm": 4.4}, "mean_interband_ε2_from_800_to_2500_nm": 45}, "ground_state": {"method": "r²SCAN", "program": "dft", "energy_above_hull_meV_per_atom": 16, "magnetic_order": "none"}, "notes_on_the_results": {"notes": ["The free electrons' plasma energy is 1.43 eV (1.3 across c and 1.7 along c). The plasmon is given for light polarised along c, where the crystal conducts best. That polarisation's ε₁ first rises through zero at 0.96 eV, but with an ε₂ of 40 that is too damped to count as a plasmon. The lowest zero that is sharp, or has little loss, is the plasmon at 19.06 eV.", "For light polarised along c, the ε₂ of the transitions between bands is already over 1 at 0.3 eV, the lowest energy that is looked at, so no onset is given. A clear window, in which it stays under 1 just above the plasmon, is looked for only where the plasmon lies under 5 eV.", "At 633 nm, by axis, ε is 0.20 + 22i across c and −2.8 + 20i along c.", "The absorption of a small sphere of it in water has no strong, clear peak between 0.5 and 5 eV, but rises to 53 μm² per μm³ by 5 eV. The sphere's plasmon needs ε₁ near −3.5 and a small ε₂.", "From 4.01 eV to 4.84 eV, ε₁ is negative for one polarisation and positive for another, and that is the widest of several such stretches. But to count as hyperbolic it has to be larger in size than ε₂ in both, and no such range is 0.05 eV wide. Within that stretch it comes nearest at 4.74 eV, where ε is −0.85 + 10i across c and 1.0 + 11i along c.", "The remaining notes are on the crystal's structure and ground state.", "The crystal lies 16 meV per atom above another structure of this formula, one from the Materials Project in space group P4_2/n."]}, "run_times": {"this_property": ["r²SCAN single point with independent-particle optics (16 atoms, 320 k-points, 80-point k-mesh for the optics, 218 bands, k·p interpolation between the k-points): 39 s on 16 vCPUs (AMD EPYC)."]}}